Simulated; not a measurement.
{"formula": "V12Pt3Si", "space_group": "Pmmm", "property": "relaxed structure and formation energy", "method": {"name": "r²SCAN", "program": "dft", "known_error": "On alloys and other crystals with few anions or none in our tests, it missed measured formation enthalpies by 0.05 eV per atom and volumes by 1.5% on average. Its competing phases and elements may have used any of our builds. Put on one zero, their energies agreed within 0.13 meV per atom in nine of ten, but about one magnetic run in fifty ended in another state."}, "notes": ["A learned potential took the relaxation's first steps, and DFT finished it. No distortion of lower symmetry was looked for, except any that an order of spins or orbitals brings, so the crystal may be unstable against one.", "The values with spin–orbit coupling rest on a further run, with no atom moved. All the others leave it out.", "The hull is built from a list of measured and predicted phases of these elements, in the same method. Most of those were relaxed by a learned potential and then loosely by DFT, which in a few left the potential's cell as it was.", "In our tests the cohesive energies of 22 transition metals missed by 0.4 eV per atom on average, and a compound carries its elements' errors in proportion.", "The states at the Fermi level are averaged over about 0.1 eV.", "A label such as V1 counts that element's sites, in the structure's order.", "The formation energy is relative to bcc V, fcc Pt and diamond Si.", "Our list of phases has no other structure of this formula, so none was compared."], "structure": {"cell": {"a": 4.751, "b": 4.766, "c": 9.519}, "sites": [["V", "2i", 0.2511, 0, 0], ["V", "2j", 0.2547, 0, 0.5], ["V", "2r", 0, 0.5, 0.1219], ["V", "2r", 0, 0.5, 0.3727], ["V", "4v", 0.5, 0.2504, 0.2576], ["Pt", "1f", 0.5, 0.5, 0], ["Pt", "2q", 0, 0, 0.2478], ["Si", "1h", 0.5, 0.5, 0.5]], "relaxed_in": "r²SCAN", "before_relaxation": {"source": "a guess, made by putting other elements into another crystal's structure, and relaxing or resizing it with learned potentials", "space_group": "Pmmm", "cell": {"a": 4.753, "b": 4.762, "c": 9.522}, "sites": [["V", "2i", 0.2501, 0, 0], ["V", "2j", 0.2534, 0, 0.5], ["V", "2r", 0, 0.5, 0.1242], ["V", "2r", 0, 0.5, 0.3754], ["V", "4v", 0.5, 0.2519, 0.2552], ["Pt", "1f", 0.5, 0.5, 0], ["Pt", "2q", 0, 0, 0.2501], ["Si", "1h", 0.5, 0.5, 0.5]]}}, "values": {"formation_energy_eV_per_atom": -0.499, "energy_above_hull_meV_per_atom": 0, "cohesive_energy_eV_per_atom": 5.36, "band_gap_eV": 0.0, "states_at_fermi_level_per_eV_per_atom": 1.14, "unenhanced_sommerfeld_coefficient_mJ_per_K2_per_mol_of_atoms": 2.69, "density_g_per_cm3": 9.43, "volume_Å3_per_atom": 13.47, "magnetic_order": "none", "formation_energy_with_spin_orbit_eV_per_atom": -0.509, "band_gap_with_spin_orbit_eV": 0.0, "states_at_fermi_level_with_spin_orbit_per_eV_per_atom": 1.11, "dimensions_of_bonding": 3, "is_polar": false, "nearest_neighbours_Å": {"V–V": 2.32, "V–Si": 2.6, "V–Pt": 2.64}, "neighbours": {"V1 and V3": "10 V (2 at 2.32 to 2.39 and 8 at 2.91 to 2.97 Å) and 4 Pt at 2.64 to 2.67 Å", "V2 and V4": "10 V (2 at 2.33 to 2.42 and 8 at 2.85 to 2.93 Å), 2 Si at 2.65 to 2.67 Å and 2 Pt at 2.66 to 2.69 Å", "V5": "10 V (2 at 2.38 to 2.39 and 8 at 2.85 to 2.97 Å), 1 Si at 2.60 Å and 3 Pt (2 at 2.66 and 1 at 2.73 Å)", "Pt1 and Pt2": "12 V at 2.64 to 2.73 Å [icosahedron]", "Si": "12 V (4 at 2.60, 4 at 2.65 and 4 at 2.67 Å) [icosahedron]"}, "lowest_mixture_of_other_formulas": [{"formula": "V3Pt", "space_group": "Pm-3n", "share_of_atoms": 0.667, "formation_energy_eV_per_atom": -0.492, "structure_is_from": "the Materials Project"}, {"formula": "V12PtSi3", "space_group": "Pmmm", "share_of_atoms": 0.333, "formation_energy_eV_per_atom": -0.506, "structure_is_from": "Alexandria"}], "energy_above_that_mixture_meV_per_atom": -3}, "notes_on_the_results": {"notes": ["The relaxed crystal is itself among the listed phases, one built by analogy with a form of V₁₂Au₃Si.", "No lower state came from starting with parallel or opposed spins. The first, coarse run had moments, which died in the relaxation."]}, "run_times": {"relaxation_and_ground_state": ["The learned potential PET-OMat, first guess at the structure, which DFT may not use (16 atoms): 10 s on 4 vCPUs (Intel Xeon).", "r²SCAN single point, 3 runs (16 atoms): from 17 s (144 k-points, light settings) to 23 s (48 k-points, spin-polarised) on 4 vCPUs (AMD EPYC), summing to 58 s.", "r²SCAN single point, 17 runs: from 11 s to 54 s (both of those: 16 atoms, 144 k-points, spin-polarised, light settings) on 16 vCPUs (AMD EPYC), summing to 5.9 min.", "r²SCAN relaxation, 2 runs (16 atoms, 180 k-points, spin-polarised, 5 steps): 32 to 33 s each on 16 vCPUs (AMD EPYC).", "r²SCAN single point with band energies (16 atoms, 196 k-points, bands at 195 k-points): 19 s on 16 vCPUs (AMD EPYC).", "r²SCAN single point with density of states (16 atoms, 108 k-points, 864-point k-mesh for the density of states): 18 s on 16 vCPUs (AMD EPYC).", "r²SCAN+SOC single point with density of states (16 atoms, 108 k-points, 864-point k-mesh for the density of states): 43 s on 16 vCPUs (AMD EPYC).", "Together these used 2.3 vCPU-hours."]}}